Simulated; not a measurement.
{"formula": "Pd12Sn3Si", "space_group": "P4/mmm", "property": "optical response and colour of a metal", "method": {"name": "r²SCAN", "program": "dft", "known_error": "In our tests on 21 metals, its reflectance near 633 nm missed the measured one by 4 percentage points in the median, but by 19 to 28 in copper, TiN and AuAl₂, and in an earlier test by 38 in VN."}, "notes": ["The spectrum is that of independent particles, without local fields or spin–orbit coupling. The free electrons' damping isn't calculated, but taken as 0.1 eV. The transitions between bands are smeared by 0.1 eV, and their lifetimes, which would smooth peaks and dips, are left out.", "A reflectance is a flat surface's at normal incidence, and the colour is that of its mirror reflection in daylight. They and ε are means over polarisations. The film is free-standing and has that mean ε, and the sunlight is AM1.5G. The sphere is far smaller than the wavelength, and a value for a range is a mean over photon energy.", "The lowest plasmon is taken as the first energy at which ε₁ rises through zero with an ε₂ under 2, or under 5 if that zero is sharp."], "structure": {"cell": {"a": 3.97, "c": 15.795}, "sites": [["Pd", "1a", 0, 0, 0], ["Pd", "1b", 0, 0, 0.5], ["Pd", "2g", 0, 0, 0.256], ["Pd", "4i", 0, 0.5, 0.1278], ["Pd", "4i", 0, 0.5, 0.385], ["Sn", "1c", 0.5, 0.5, 0], ["Sn", "2h", 0.5, 0.5, 0.2554], ["Si", "1d", 0.5, 0.5, 0.5]], "relaxed_in": "r²SCAN", "starting_structure": "a calculated one from the Alexandria database"}, "values": {"unscreened_plasma_energy_of_free_electrons_eV": 1.84, "least_unscreened_plasma_energy_over_polarisations_eV": 1.79, "polarisation_of_plasmon_and_onset": "none, as they are those of the mean ε", "lowest_plasmon_eV": null, "interband_onset_eV": null, "reflectance_percent": {"450 nm": 63, "550 nm": 68, "633 nm": 68, "650 nm": 67}, "permittivity_at_633_nm": {"ε1": -9.9, "ε2": 37}, "interband_ε2": {"0.5 eV": 42, "0.75 eV": 45, "1 eV": 43, "1.25 eV": 61, "1.5 eV": 54, "2 eV": 36, "3 eV": 13, "5 eV": 5.6}, "plasmonic_quality_−ε1/ε2_at_633_nm": 0.27, "colour_CIELAB": {"L*": 86, "a*": -1, "b*": 4, "C*": 4}, "sunlight_absorbed_by_an_opaque_piece_percent": 35, "daylight_through_a_10_nm_film_percent": 15, "width_of_hyperbolic_range_eV": 0.0, "absorption_of_a_small_sphere_in_water_um2_per_um3": {"400 to 700 nm": 13, "700 to 1350 nm": 2.4}, "mean_interband_ε2_from_800_to_2500_nm": 50}, "ground_state": {"method": "r²SCAN", "program": "dft", "energy_above_hull_meV_per_atom": 60, "magnetic_order": "none"}, "notes_on_the_results": {"notes": ["The free electrons' plasma energy is 1.84 eV (1.9 across c and 1.8 along c). The mean ε₁ first rises through zero at 0.19 eV, but with an ε₂ of 90 that is too damped to count as a plasmon. The mean ε has no plasmon up to 24 eV.", "Up to 8 eV, the mean ε₂ of the transitions between bands has a local peak of 62 at 1.3 eV. It is already over 1 at 0.3 eV, the lowest energy that is looked at, so no onset is given.", "The absorption of a small sphere of it in water has no strong, clear peak between 0.5 and 5 eV, but rises to 71 μm² per μm³ by 5 eV. The sphere's plasmon needs ε₁ near −3.5 and a small ε₂."]}, "run_times": {"this_property": ["r²SCAN single point with independent-particle optics (16 atoms, 256 k-points, 128-point k-mesh for the optics, 269 bands, k·p interpolation between the k-points): 7.7 min on 4 vCPUs (Intel Xeon)."]}}